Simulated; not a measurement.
{"formula": "CrOF3", "space_group": "P4_1", "property": "orbital make-up of the electronic states", "method": {"name": "r²SCAN+U (U = 1 eV on Cr), with Löwdin's projections of the states", "program": "our DFT code", "known_error": "In our tests on eleven compounds of Cr to Ni, VASP's U, which acts on other orbitals than our DFT code's, gave the d states 1 to 9 points more of the valence edge, in one made the lowest empty state another band's, and moved the d states' centre up by up to 0.4 eV and the anion's p down by up to 0.6 in the five where those were compared, while another choice of orbitals often changes a share by 10 to 60% of itself."}, "notes": ["Our DFT code projects the states on free atoms' orbitals, made orthogonal by Löwdin's method, and our own script averages over energy, so counts and shares are approximate.", "A shell's centre is the mean energy of the middle 80% of its filled states, over all its element's atoms, and its marks are the means around their 10% and 90% points. Its count includes its share of the bonds, so a formally empty shell has one too.", "What a shell has below the lowest energy that is counted, as in the 2s bands of N, O and F, is left out, so its count can be short.", "Energies are from the valence-band top, and states are counted down to −12 eV. A shell may have gaps between its marks, so its centre is a mean and needn't be a level. Weight in a distant band can pull a mark far out, and the centre too.", "The U lowers the filled states of the shell that it acts on and raises the empty ones, so these figures depend on its size.", "The shares of the highest filled and the lowest empty state are means over any states that are degenerate with them. Those within 0.3 eV can differ, since a flatter band nearby can outweigh that state.", "The rest of the states lies in shells that aren't named, such as most elements' outer s, or in no orbital, as between the atoms. Most metals' empty p shells aren't projected on, so their neighbours' counts and shares take in part of that weight.", "The remaining notes are on the crystal's structure and ground state.", "In our tests on five chlorides and bromides, the gap in r²SCAN with a U was up to 1.5 eV too narrow. We have tested no fluoride, whose gap may be several eV too narrow.", "r²SCAN+U can choose the wrong magnetic order, or give one to a crystal that really has none."], "caution": "The crystal's structure or ground state is in some doubt; see the notes after the results.", "structure": {"cell": {"a": 5.152, "c": 8.871}, "sites": [["Cr", "4a", 0.0713, 0.3883, 0], ["O", "4a", 0.1827, 0.5792, 0.4143], ["F", "4a", 0.0651, 0.8183, 0.6621], ["F", "4a", 0.0771, 0.6489, 0.1241], ["F", "4a", 0.2944, 0.5554, 0.8768]], "relaxed_in": "r²SCAN+U (U = 1 eV on Cr)", "starting_structure": "a calculated one from the Materials Project"}, "values": {"filled_shells": {"Cr 3d": {"electrons_per_atom": 3.7, "centre_eV": -3.82, "lower_mark_eV": -5.4, "upper_mark_eV": -0.4}, "O 2p": {"electrons_per_atom": 4.2, "centre_eV": -3.28, "lower_mark_eV": -4.8, "upper_mark_eV": -1.6}, "F 2p": {"electrons_per_atom": 5.5, "centre_eV": -3.12, "lower_mark_eV": -5.3, "upper_mark_eV": -1.5}}, "shares_within_0.3_eV_of_the_valence_band_top_percent": {"Cr 3d": 54, "F 2p": 41, "O 2p": 1, "the rest": 4}, "shares_within_0.3_eV_of_the_conduction_band_bottom_percent": {"Cr 3d": 51, "O 2p": 38, "F 2p": 7, "the rest": 4}, "shares_of_the_highest_filled_state_percent": {"Cr 3d": 52, "F 2p": 43, "O 2p": 1, "the rest": 4}, "shares_of_the_lowest_empty_state_percent": {"Cr 3d": 54, "O 2p": 37, "F 2p": 4, "the rest": 5}, "other_spins_edge_below_the_valence_band_top_eV": 1.31, "other_spins_edge_above_the_conduction_band_bottom_eV": 0.84, "top_and_bottom_have_opposite_spins": false}, "ground_state": {"method": "r²SCAN+U", "program": "our DFT code", "energy_above_hull_meV_per_atom": 165, "magnetic_order": "ferromagnetic"}, "notes_on_the_results": {"notes": ["The remaining notes are on the crystal's structure and ground state.", "The electrons with a U may settle in several states, and this is the lowest that a search found in this cell."]}, "run_times": {"this_property": ["Our DFT code, r²SCAN+U single point with density of states (20 atoms, 75 k-points, 847-point k-mesh for the density of states, spin-polarised): 79 s on 16 vCPUs (AMD EPYC)."]}}